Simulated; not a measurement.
{"formula": "TaW7", "space_group": "Im-3m", "property": "lattice thermal conductivity", "of": {"temperature_K": 600}, "method": {"name": "the phonons' Boltzmann equation with three-phonon, four-phonon and isotope scattering but none by electrons, and wave-like tunnelling between branches, on forces from r²SCAN", "program": "The DFT code, phono3py 4.13 and FourPhonon 1.3, with our own scripts for the force constants", "known_error": "In our test on six metals, against the lattice's part in published calculations that have the electrons' scattering, three came within 15% and three were about 2 to 4 times too high, and four carbides and nitrides that we checked for their high values were 4 to 9 times too high."}, "notes": ["The conductivity is the ordered model's. Scattering by disorder is left out, so the disordered alloy's may be several times lower, above all where it mixes unlike masses.", "The conductivity is a mean over directions, for the perfect lattice as it is at 0 K, whether or not that survives to this temperature.", "The force constants were fitted to the forces in 62 randomly displaced supercells, without the long-range forces of Born charges, which need a gap.", "In r²SCAN the crystal has no gap, or one of under 0.1 eV. Heat that electrons carry, which is most of a good metal's, is left out, and so is their scattering of phonons. In our test, InAs, InSb and black phosphorus, whose calculated gaps are under 0.1 eV, came within 13% of their measured conductivities. Cu, TiC and θ-TaN came within 15% of the lattice's part in published calculations that have that scattering, but W was 4 times as high. Al was about 2 to 3.5 times as high as published even without it. TiN, HfN, TaC and NbC, which were checked for their high values, were 4 to 9 times as high as published lattice parts.", "The strongest bonds set the cubic forces' share, which says little of a loosely held atom.", "The carriers' medians are weighted by the heat that each mode carries, and that of the free path needn't be the product of the other two. These medians follow whichever modes still carry the heat, so more scattering can raise them.", "Branches are counted from the lowest at each wavevector.", "The phonons' mesh has 1,331 wavevectors, and a listed mode's share of the heat is that of all its equivalent wavevectors together. The modes nearest Γ also stand for the longer waves that the mesh misses, so their shares, and those of the lowest frequencies, depend on the mesh. The four-phonon rates are sampled at random, so the lifetime and share of a mode that is scattered mostly that way can be far off.", "Tunnelling between branches is in the conductivity, and is left out of the shares of the heat and of the medians. Tunnelling isn't calculated again for any figure in grains, with one isotope or without four-phonon scattering.", "The grains' walls are taken to scatter every phonon.", "This cell is nearly made up of copies of a smaller one, whose branches it folds together, so tunnelling's share isn't settled. In our test, on structures that a learned potential relaxed and with its forces, practically pure MgO, Si and AlN in cells of 16 to 64 atoms got 11 to 25% less conductivity than in their own cells, and up to 22% of it counted as tunnelling, against under 1%.", "The heat capacity and the diffusivity too are the vibrations' alone.", "The supercells' electrons are smeared by 0.2 eV, which weakens any anomaly that comes from the Fermi surface.", "Wavevectors q are in the reciprocal axes of the conventional cell.", "The values leave out spin–orbit coupling."], "caution": "Some of these results are doubtful; see the notes after them.", "structure": {"cell": {"a": 6.361}, "sites": [["Ta", "2a", 0, 0, 0], ["W", "6b", 0, 0.5, 0.5], ["W", "8c", 0.25, 0.25, 0.25]], "relaxed_in": "r²SCAN", "starting_structure": "an ordered model of a disordered alloy, made by putting other elements into a structure from the Materials Project or the Crystallography Open Database and relaxing it with the learned potential PET-OMat"}, "values": {"conductivity_W_per_m_K": 55, "isotopically_pure_conductivity_W_per_m_K": 60, "conductivity_in_100_nm_grains_W_per_m_K": 31, "lattice_thermal_diffusivity_mm2_per_s": 21, "isochoric_heat_capacity_MJ_per_m3_K": 2.54, "heat_carriers": {"median_free_path_nm": 70, "median_speed_km_per_s": 2.4, "median_lifetime_ps": 29, "percent_of_heat_capacity_that_carries_half_the_heat": 9.4}, "frequency_below_which_heat_is_carried_cm-1": {"50%": 128, "90%": 178}, "percent_of_heat_by_frequency_cm-1": {"0 to 40": 8, "40 to 60": 4, "60 to 80": 5, "80 to 100": 12, "100 to 120": 13, "120 to 140": 18, "140 to 160": 18, "160 to 180": 13, "180 to 200": 7, "over 200": 1}, "percent_of_heat_by_branch": {"1": 13, "2": 12, "3": 21, "4": 6, "5": 6, "6": 6, "7 to 24": 36}, "modes_that_carry_the_most_heat": [{"branch": 3, "at": "q = (1/11, 1/11, 0)", "equivalent_wavevectors": 12, "frequency_cm-1": 35, "speed_km_per_s": 5.1, "lifetime_ps": 140, "percent_of_heat": 3.5}, {"branch": 3, "at": "q = (4/11, 3/11, 1/11)", "equivalent_wavevectors": 48, "frequency_cm-1": 117, "speed_km_per_s": 4.2, "lifetime_ps": 33, "percent_of_heat": 1.7}, {"branch": 3, "at": "q = (5/11, 2/11, 1/11)", "equivalent_wavevectors": 48, "frequency_cm-1": 127, "speed_km_per_s": 4.1, "lifetime_ps": 33, "percent_of_heat": 1.7}, {"branch": 3, "at": "q = (3/11, 2/11, 1/11)", "equivalent_wavevectors": 48, "frequency_cm-1": 89, "speed_km_per_s": 4.6, "lifetime_ps": 26, "percent_of_heat": 1.6}, {"branch": 5, "at": "q = (5/11, 4/11, 1/11)", "equivalent_wavevectors": 48, "frequency_cm-1": 143, "speed_km_per_s": 3.7, "lifetime_ps": 29, "percent_of_heat": 1.2}, {"branch": 3, "at": "q = (2/11, 1/11, 1/11)", "equivalent_wavevectors": 24, "frequency_cm-1": 59, "speed_km_per_s": 4.9, "lifetime_ps": 32, "percent_of_heat": 1.1}, {"branch": 2, "at": "q = (1/11, 1/11, 0)", "equivalent_wavevectors": 12, "frequency_cm-1": 21, "speed_km_per_s": 3.1, "lifetime_ps": 130, "percent_of_heat": 1.1}, {"branch": 3, "at": "q = (5/11, 1/11, 0)", "equivalent_wavevectors": 24, "frequency_cm-1": 122, "speed_km_per_s": 4.3, "lifetime_ps": 38, "percent_of_heat": 1.0}], "heat_capacity_weighted_anharmonic_linewidth_percent_of_frequency": 0.15, "cubic_forces_at_classical_thermal_displacements_percent_of_harmonic": 10, "four_phonon_percent_of_heat_carrying_phonons_scattering": 19, "tunnelling_percent_of_conductivity": null}, "ground_state": {"method": "r²SCAN", "program": "dft", "energy_above_hull_meV_per_atom": 2, "magnetic_order": "none"}, "notes_on_the_results": {"notes": ["Its phonons live so long that scattering by electrons, which is left out, may well dominate. So the conductivity may be several times too high, and fall too fast with temperature.", "The conductivity would be 35% higher without four-phonon scattering, and 11% lower in the relaxation-time approximation.", "Our own correction for the longest sound waves, which phono3py's mesh samples poorly, gives 3% of the conductivity.", "A separate calculation of its harmonic spectrum, by frozen waves, found no imaginary mode at its own wavevectors."]}, "run_times": {"this_property": ["Drawing of randomly displaced supercells: 1 s on 4 vCPUs (AMD EPYC).", "r²SCAN single point, 66 runs: from 12 s (24 atoms, 45 k-points) to 99 s (40 atoms, 96 k-points) on 16 vCPUs, summing to 34 min.", "phono3py and FourPhonon, phonon Boltzmann transport with three-phonon scattering and randomly sampled four-phonon processes, after a fit of force constants to given forces (8 atoms, 1,331 three-phonon q-points): 86 s on 16 vCPUs (Intel Xeon).", "Together these used 9.4 vCPU-hours."]}}